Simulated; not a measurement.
{"formula": "GaH2Cl3", "space_group": "Cmcm", "property": "spin–orbit splittings at the band edges", "method": {"name": "r²SCAN with spin–orbit coupling", "program": "dft", "known_error": "In our tests on 11 semiconductors with no atom heavier than tellurium, r²SCAN's split-off energies were typically 5% under the measured ones (in Carrier and Wei, arXiv:cond-mat/0403409), while its gaps are usually too narrow, and its spin splittings have had only one test against measurement (Sakano et al., arXiv:1205.3005)."}, "notes": ["The bands, and so the gap, were made self-consistent with spin–orbit coupling, with no atom moved.", "The crystal has an inversion, which with time reversal keeps every level twofold, so no band's spins are split.", "Coordinates of k are in the reciprocal axes of the conventional cell.", "The remaining notes are on the crystal's structure and ground state.", "The gap of a halide in r²SCAN+rVV10 is typically 25 to 35% too narrow, by our tests."], "structure": {"cell": {"a": 6.778, "b": 11.067, "c": 6.494}, "sites": [["Ga", "4c", 0, 0.0586, 0.25], ["H", "8g", 0.0551, 0.764, 0.25], ["Cl", "4c", 0, 0.2511, 0.25], ["Cl", "8e", 0.2315, 0, 0]], "relaxed_in": "r²SCAN+rVV10", "starting_structure": "a calculated one from the Alexandria database"}, "values": {"r²SCAN_gap_without_the_coupling_eV": 3.65, "r²SCAN_gap_with_the_coupling_eV": 3.65, "valence_top_at": "zone-boundary point k = (0, 1, 0)", "conduction_bottom_at": "zone-boundary point k = (0, 1, 0)", "valence_spin_splitting_meV": 0, "valence_spin_splitting_coefficient_α_eV_Å": 0, "conduction_spin_splitting_meV": 0, "conduction_spin_splitting_coefficient_α_eV_Å": 0}, "ground_state": {"method": "r²SCAN+rVV10", "program": "dft", "energy_above_hull_meV_per_atom": 32, "magnetic_order": "none"}, "notes_on_the_results": {"notes": ["Without the coupling, neither edge is a threefold level that lies clear of the other bands, so no split-off energy is given."]}, "run_times": {"this_property": ["r²SCAN single point, 2 runs (12 atoms): 12 s (36 k-points) and 18 s (180 k-points) on 4 vCPUs (Intel Xeon).", "r²SCAN single point with band energies, 2 runs (12 atoms, 36 k-points): 12 s (bands at 4 k-points) and 27 s (bands at 70 k-points) on 4 vCPUs (Intel Xeon).", "r²SCAN+SOC single point with band energies (12 atoms, 36 k-points, with a search for the band edges over many further k-points): 13 s on 16 vCPUs (Intel Xeon).", "Together these used 8.1 vCPU-minutes."]}}